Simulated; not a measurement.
{"formula": "CaSc5Al3", "space_group": "P6_3/mcm", "property": "magnetic ground state among collinear orders", "method": {"name": "r²SCAN", "program": "dft", "known_error": "On metals with no moment on V to Ni or in an f shell in our tests, it told rightly whether a magnet has a net moment or is an antiferromagnet in 4 of 7, gave moments to 7 of 18 that have no magnetic order, and made weak magnets' moments several times too large. Its competing phases and elements may have used any of our builds. Put on one zero, their energies agreed within 0.13 meV per atom in nine of ten, but about one magnetic run in fifty ended in another state."}, "notes": ["The moments are spins alone, and a site's is that within a sphere whose radius is about 0.4 of its atom's shortest bond.", "A label such as Sc1 counts that element's sites, in the structure's order.", "The polarisation is averaged over about 0.1 eV."], "caution": "Some of these results are doubtful; see the notes after them.", "values": {"magnetic_order": "ferromagnetic", "kind_of_order_is_decided_in_this_method": false, "net_moment_μB_per_formula_unit": 1.55, "magnetisation_T": 0.09, "site_moments_μB": {"Sc1": 0.3, "Sc2": 0.13, "Al": -0.03}, "spin_polarisation_at_fermi_level_percent": 57, "list_of_orders": [{"order": "parallel spins", "energy_meV_per_magnetic_atom": 0}, {"order": "spins opposed in half of the Sc1–Sc1 pairs at 3.14 Å and none at 4.96 Å", "energy_meV_per_magnetic_atom": 5.7}, {"order": "spins opposed in none of the Sc1–Sc1 pairs at 3.14 Å and 1/3 at 4.96 Å", "energy_meV_per_magnetic_atom": 7.8}, {"order": "spins opposed in half of the Sc1–Sc1 pairs at 3.14 Å and 1/3 at 4.96 Å", "energy_meV_per_magnetic_atom": 9.5}]}, "structure": {"cell": {"a": 8.589, "c": 6.285}, "sites": [["Ca", "2b", 0, 0, 0], ["Sc", "4d", "1/3", "2/3", 0], ["Sc", "6g", 0.3337, 0, 0.25], ["Al", "6g", 0.6588, 0, 0.25]], "relaxed_in": "r²SCAN", "starting_structure": "a calculated one from the Alexandria database"}, "ground_state": {"method": "r²SCAN", "program": "dft", "energy_above_hull_meV_per_atom": 59}, "notes_on_the_results": {"notes": ["By their coarse meshes of k-points, the list's energies can be several meV off.", "The magnetic order is undecided, since the lowest states are too close to rank with confidence. One of them has opposed spins and no net moment, and the values are for another. DFT often gives a metal weak moments that the real one lacks, so this one's may not be real.", "This is the lowest state found from 13 collinear starts. The list's distances and energies, per magnetic atom, are from rougher runs with fewer k-points, on the structure relaxed from parallel spins. With the two compared states relaxed and with the full k-points, the best other state of short period (spins opposed in none of the pairs at 3.14 Å and 1/3 at 4.96 Å) lies 6.1 meV per magnetic atom higher. An order that turns over less often, as with two layers up and two down, or unevenly, as with one spin in four, lies closer to parallel spins, at +2.8 meV per magnetic atom with the full k-points, but isn't counted as the best other state. The list leaves out further states, from +13.9 up. The atoms that count as magnetic here are 2/5 of the Sc."]}}